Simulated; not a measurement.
{"formula": "TiNi6Al6", "space_group": "Immm", "property": "magnetic moments under pressure", "method": {"name": "r²SCAN, from cells of slightly less and more volume with the shape and atoms relaxed, at 0 K", "program": "dft", "known_error": "In our tests of r²SCAN on three strongly magnetic metals, the net moment's fall with pressure was within 12% of the measured one in two of them, but three times too small in YFe₂, and in 29 crystals whose d ln m/d ln V was 1 or more, another meta-GGA found no magnetic order in half, and typically differed by a factor of two in the rest."}, "notes": ["The remaining notes are on the crystal's structure and ground state.", "r²SCAN can give a metal moments that are too large, or that the real one lacks, and can choose the wrong order."], "values": {"log_moment_slope_with_log_volume": 2.47, "hydrostatic_bulk_modulus_GPa": 161}, "structure": {"cell": {"a": 4.844, "b": 8.101, "c": 8.411}, "sites": [["Ti", "2a", 0, 0, 0], ["Ni", "4h", 0, 0.2622, 0.5], ["Ni", "8k", 0.25, 0.25, 0.25], ["Al", "4g", 0, 0.33, 0], ["Al", "4i", 0, 0, 0.3411], ["Al", "4j", 0.5, 0, 0.1787]], "relaxed_in": "r²SCAN", "starting_structure": "a guess, made by putting other elements into a structure that a learned potential had relaxed, and scaling its cell"}, "ground_state": {"method": "r²SCAN", "program": "dft", "energy_above_hull_meV_per_atom": 95, "magnetic_order": "ferromagnetic"}, "notes_on_the_results": {"notes": ["With 2% less and more volume (steps of 0.02 in ln V), and the shape and atoms relaxed, in the same magnetic order, the pressure changes by +3.36 and −3.08 GPa, which is a bulk modulus of 161 GPa. Each 1% of volume changes a by 0.34%, b by 0.32% and c by 0.34%.", "The integral of the spin density's size, which is 0.17 μB per atom, changes by −4.89% when squeezed and by +5.01% when stretched, so d ln m/d ln V is 2.47. The net moment changes by −0.081 and +0.083 μB per formula unit."]}, "run_times": {"this_property": ["r²SCAN relaxation in a fixed cell, 8 runs (13 atoms, 540 k-points, spin-polarised): from 23 s (1 step) to 70 s (3 steps) on 16 vCPUs (Intel Xeon), summing to 5.2 min."]}}